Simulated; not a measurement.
{"formula": "Li3BO3", "space_group": "P2_1/c", "property": "relaxed structure and ground state", "method": {"name": "r²SCAN+D3", "program": "dft", "in_general": "The crystal is relaxed with density functional theory in a plane-wave PAW code, using r²SCAN+D3, with spin. That is r²SCAN, a meta-GGA functional, with the D3(BJ) correction for dispersion forces. DFT starts from a learned potential's guess (PET-MAD or PET-OMat) where that lies near the starting structure, and from the starting structure too where the guess goes far. A few collinear magnetic orders are tried wherever a moment survives, and the relaxation keeps the starting symmetry unless such an order lowers it. All this is at 0 K, for perfectly ordered crystals, without zero-point energy, spin–orbit coupling or a Hubbard U. D3 adds an attraction between pairs of atoms, whose strength goes by their elements and their numbers of neighbours. It is used with Becke–Johnson damping and without its three-body term. D4 has one, but its pair terms differ too, since they depend on charges and have other fitted numbers. In the binding between layers, chains or molecules, that difference outweighed the triples in about half of 38 crystals that we compared. For some elements the pairs' strength can change abruptly with the number of neighbours, which put steps of up to 75 meV per atom in the energies of their measured crystals as we scaled the cells. Such steps turned up with Cr, Mn, Fe, Co, Ni, Ge, Mo, Tc, Ru, Pd, In, Sn, W, Re, Tl and Pb, though seldom with some of them."}, "structure": {"cell": {"a": 3.205, "b": 9.096, "c": 8.22, "beta": 100.73}, "sites": [["Li", "4e", 0.0081, 0.2333, 0.483], ["Li", "4e", 0.2234, 0.0232, 0.888], ["Li", "4e", 0.4086, 0.5725, 0.8671], ["B", "4e", 0.3025, 0.1862, 0.2462], ["O", "4e", 0.133, 0.1733, 0.7222], ["O", "4e", 0.274, 0.0934, 0.1116], ["O", "4e", 0.4746, 0.1374, 0.4023]], "relaxed_in": "r²SCAN+D3", "starting_structure": "a measured one from the Crystallography Open Database", "before_relaxation": {"space_group": "P2_1/c", "cell": {"a": 3.265, "b": 9.18, "c": 8.316, "beta": 101.05}, "sites": [["Li", "4e", 0.0066, 0.233, 0.4825], ["Li", "4e", 0.229, 0.0229, 0.887], ["Li", "4e", 0.4068, 0.5712, 0.8669], ["B", "4e", 0.302, 0.1859, 0.246], ["O", "4e", 0.1388, 0.1751, 0.7218], ["O", "4e", 0.2755, 0.0936, 0.1138], ["O", "4e", 0.4744, 0.1388, 0.4004]]}}, "values": {"volume_Å3_per_atom": 8.41, "density_g_per_cm3": 2.25, "formation_energy_eV_per_atom": -2.462, "band_gap_eV": 6.28, "least_direct_gap_eV": 6.28, "magnetic_order": "none"}, "measured": ["Measured at an unlisted temperature: a = 3.265 Å, b = 9.180 Å, c = 8.316 Å and β = 101.05° (Stewner, Acta Crystallographica B 27, 904, 1971; COD 2106065). The relaxed volume is 3.8% smaller. In the measured cell, the relaxed fractional coordinates put every atom within 0.03 Å of its measured place."], "notes_on_the_results": {"notes": ["Relaxed Li₃BO₃: space group P2_1/c, 28 atoms in the primitive cell, 8.41 Å³ per atom, 2.25 g/cm³", "Neighbours: Li1 has 5 O (4 at 1.92 to 2.01 and 1 at 2.41 Å). Li2 has 4 O (1 at 1.91, 2 at 1.92 and 1 at 1.93 Å) [LiO₄ tetrahedron, angles 96 to 115°]. Li3 has 4 O (1 at 1.94, 1 at 1.95 and 2 at 1.98 Å) [LiO₄, with angles of 99 to 125°; 1 more O at 2.56 Å]. B has 3 O (1 at 1.37, 1 at 1.38 and 1 at 1.39 Å). O1 has 1 B at 1.39 Å and 5 Li (4 at 1.91 to 2.01 and 1 at 2.41 Å). O2 and O3 have 1 B at 1.37 to 1.38 Å and 4 Li at 1.92 to 2.00 Å. The shortest Li–B distance is 2.31 Å and Li–Li 2.34 Å.", "Formation energy: −2.462 eV per atom, from bcc Li (space group Im-3m), α-rhombohedral B (space group R-3m) and O₂ molecules.", "Magnetism: no moments survive from a start with parallel spins.", "Band gap (r²SCAN+D3): 6.28 eV, direct, at Γ. The valence bands are as high at a point near k = (0.07, 0, 0.02), to within 0.01 eV. Here k is in the reciprocal axes of the conventional cell."]}, "run_times": {"this_calculation": ["The learned potential PET-MAD, first guess at the structure, which DFT may not use (28 atoms): 15 s on 4 vCPUs (Intel Xeon).", "r²SCAN+D3 single point, 2 runs (28 atoms): 6 s (48 k-points, spin-polarised) and 6 s (180 k-points) on 16 vCPUs (AMD EPYC).", "r²SCAN+D3 relaxation (28 atoms, 48 k-points, 6 steps): 11 s on 16 vCPUs (Intel Xeon).", "r²SCAN+D3 single point with band energies (28 atoms, 48 k-points, bands at 106 k-points): 9 s on 16 vCPUs (Intel Xeon).", "r²SCAN+D3 single point with band energies (28 atoms, 48 k-points, bands at 15 k-points): 18 s on 4 vCPUs (Intel Xeon).", "s-dftd3, D3 dispersion energies at several volumes (28 atoms): 1 s on 4 vCPUs (Intel Xeon).", "Together these used 11 vCPU-minutes."]}}